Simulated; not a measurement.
{"molecule": "ZrCl(OMe)", "what": "The cross section and rate for the ionisation of chloro(methoxo)zirconium by electrons, with its polarisability, in the gas", "formula": "CH3ClOZr", "ligands": {"OMe": "methoxo"}, "about": "Each species is calculated as one molecule in vacuum, in its lowest form found. Molecules are chosen to fill series, and some have never been made.", "series": ["The ions of MCl(OMe), in the gas", "The ions of Zr(OMe)X, in the gas", "The ions of ZrClX, in the gas", "The ions of ZrClₙ(OMe), in the gas", "The ions of ZrCl₂₋ₙ(OMe)ₙ, in the gas", "The ions of ZrCl(OMe)ₙ, in the gas"], "method": {"structure": "The lowest form found of the neutral, a triplet, from starts that the learned potential OrbMol-v2 proposed. It was relaxed in ωB97X-D3(BJ), in PySCF.", "cross_section": "The binary-encounter-Bethe (BEB) model of Kim and Rudd (Phys. Rev. A 50, 3954), a formula with no fitted constant, on the binding and kinetic energies of Hartree–Fock orbitals from PySCF 2.15.1. Those are in def2-TZVP. The level with the largest share (100%) of the orbital that ωB97X-D3(BJ)'s ion lacks is moved to ωB97M-V's vertical ionisation energy, as is any that lies above that, and the others keep Hartree–Fock's energies, which are often too deep. The rates depend strongly on those levels, so they're rougher than the peak. It's the total over all the ions that a collision gives, but leaves out excitation followed by autoionisation. Orbitals of like energies are listed together. Atoms beyond Ne have that basis uncontracted, and SBKJC core potentials, after Huo and Kim (Chem. Phys. Lett. 319, 576). Ionisation from those cores is left out.", "on_G₀W₀'s_levels": "The same sum, on ωB97X-D3(BJ)'s orbitals in that basis, with their binding energies from PySCF's G₀W₀ (density-fitted, by analytic continuation), and with no level moved. Each estimates a band of the photoelectron spectrum, without spin–orbit coupling, though beyond about 20 eV a real band often breaks up into satellites. Levels that DFT puts deeper than 40 eV only keep DFT's energies, and are marked so. A level's make-up is Löwdin's, in the free atoms' orbitals. Each spin has levels of its own, which only roughly stand for the ion's multiplets.", "dipole_and_polarisability": "ωB97M-V without its VV10 term, in PySCF, with all electrons in x2c-TZVPPall and diffuse functions. The polarisability is the electronic part alone, from the dipole in small static fields."}, "checks_against_measurements": ["On 1 measured peak cross section of a transition metal's compound, BEB on Hartree–Fock's levels is off by 0.30 Å² (2.0%), but that is too few to judge. BEB on G₀W₀'s levels is off by 9.7%.", "The rates, and the cross sections away from the peak, aren't checked.", "On 23 measured first photoelectron bands of transition metals' compounds (mostly closed shells), G₀W₀ is off by a mean of 0.25 eV (2.6%) and at most 0.7 eV, which passes the limit of 5% that was set beforehand. Their deeper levels aren't checked.", "On 16 measured polarisabilities (of hydrides, halides, three metallocenes and OsO4), ωB97M-V is off by a mean of 0.31 Å³ (3.6%), which passes the limit of 6% that was set beforehand, as do its trends. It had no case like this one, so this counts as unchecked."], "doubts": ["Some of these results are doubtful; see the notes after them."], "vertical_ionisation_energy_eV": {"ωB97M-V": 6.68, "PBE0-D3(BJ)": 6.81, "r²SCAN-D4": 6.84, "B2GP-PLYP-D3(BJ)": 6.76, "CCSD(T)": 6.84}, "Hartree–Fock_orbitals_[binding_eV,kinetic_eV,electrons]": [[7.1, 17.0, 1, "moved to the ionisation energy"], [8.8, 38.1, 1], [12.0, 25.1, 4], [12.4, 43.9, 3], [12.6, 47.0, 1], [13.0, 30.2, 2], [17.0, 46.7, 2], [17.1, 34.3, 2], [17.1, 40.1, 2], [24.8, 44.2, 2], [28.2, 15.9, 2], [35.4, 69.4, 2], [39.9, 41.7, 2], [42.1, 41.1, 3], [42.7, 41.6, 1], [67.8, 27.7, 1], [69.3, 27.5, 1], [306.9, 436.0, 2], [559.2, 794.4, 2]], "BEB_cross_section_Å²": {"8 eV": 0.34, "10 eV": 0.91, "12 eV": 1.45, "15 eV": 3.1, "20 eV": 5.76, "30 eV": 9.22, "50 eV": 11.9, "70 eV": 12.4, "100 eV": 12.0, "200 eV": 9.45, "500 eV": 5.55, "1000 eV": 3.36}, "its_peak": {"eV": 71, "Å²": 12.4}, "BEB_rate_coefficient_for_Maxwellian_electrons_m³_per_s": {"kT = 2 eV": {"value": 1.1e-15, "with_the_methods'_highest_and_lowest_ionisation_energies": [9.6e-16, 1.1e-15]}, "kT = 3 eV": {"value": 5.2e-15, "with_the_methods'_highest_and_lowest_ionisation_energies": [5e-15, 5.2e-15]}, "kT = 5 eV": {"value": 2.4e-14, "with_the_methods'_highest_and_lowest_ionisation_energies": [2.3e-14, 2.4e-14]}, "kT = 10 eV": {"value": 1e-13, "with_the_methods'_highest_and_lowest_ionisation_energies": [9.9e-14, 1e-13]}}, "on_G₀W₀'s_levels": {"G₀W₀_levels_[binding_eV,kinetic_eV,electrons,make-up]": [[6.9, 18.7, 1, "60% Zr 5s, 35% Zr 4d"], [7.1, 37.5, 1, "92% Zr 4d"], [11.2, 38.3, 4, "47% Cl 3p, 35% O 2p"], [11.5, 33.8, 3, "55% Cl 3p, 24% O 2p"], [11.5, 37.7, 1, "39% Cl 3p, 32% O 2p"], [12.1, 29.5, 2, "74% Cl 3p"], [15.8, 33.3, 2, "47% C 2p, 24% O 2p"], [15.8, 37.1, 2, "42% C 2p, 30% O 2p"], [15.8, 50.1, 2, "48% O 2p, 26% C 2p"], [22.3, 46.2, 2, "36% C 2s, 31% H 1s"], [23.7, 15.9, 2, "90% Cl 3s"], [30.3, 70.7, 2, "60% O 2s"], [36.2, 41.3, 2, "100% Zr 4p"], [37.4, 40.7, 4, "95% Zr 4p"], [60.6, 27.8, 2, "98% Zr 4s", "DFT's"], [281.0, 435.6, 2, "99% C 1s", "DFT's"], [523.1, 793.8, 2, "100% O 1s", "DFT's"]], "BEB_cross_section_Å²": {"8 eV": 0.366, "10 eV": 1.07, "12 eV": 1.88, "15 eV": 3.9, "20 eV": 6.93, "30 eV": 10.8, "50 eV": 13.6, "70 eV": 14.1, "100 eV": 13.6, "200 eV": 10.6, "500 eV": 6.18, "1000 eV": 3.73}, "its_peak": {"eV": 69, "Å²": 14.1}, "BEB_rate_coefficient_for_Maxwellian_electrons_m³_per_s": {"kT = 2 eV": 1.3e-15, "kT = 3 eV": 6.4e-15, "kT = 5 eV": 2.9e-14, "kT = 10 eV": 1.2e-13}, "agreement": "Its first level, at 6.89 eV, is 3% above ωB97M-V's vertical ionisation energy. Its peak is 14% above that on Hartree–Fock's levels, and its rate at kT = 3 eV is 22% above theirs."}, "in_ωB97M-V": {"dipole_moment_D": 3.25, "mean_polarisability_Å³": 15.9}, "atoms_in_ωB97X-D3(BJ)_Å": "Zr 0.000 0.000 0.000; Cl 1.101 -0.020 2.115; C -1.625 -2.093 -1.950; O -0.966 -1.066 -1.257; H -0.956 -2.949 -2.087; H -2.508 -2.420 -1.394; H -1.941 -1.732 -2.933", "notes_on_the_results": {"doubts": ["The singlet of ZrCl(OMe) lies too close to its triplet to be sure of its spin.", "The lowest state of ZrCl(OMe)⁺ at the neutral's structure differs from the neutral's by more than one electron's orbital, so a spectrum's first strong band may be another's."]}, "run_times": ["ωB97X-D3(BJ) relaxations of a neutral species, with its vibrations, and its single points in four functionals and with spin–orbit coupling, and its ions at that structure, its Hartree–Fock orbitals and its dipole in small fields, in PySCF (7 atoms): 1,558 s on 4 vCPUs (AMD EPYC).", "ωB97X-D3(BJ) single points of a neutral and its cation, with the neutral's Hartree–Fock orbitals and G0W0 levels, in PySCF (7 atoms): 85 s on 4 vCPUs (Intel Xeon)."]}